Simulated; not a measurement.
{"formula": "CaCuScTeSe2", "space_group": "Cmcm", "property": "band gap", "method": {"name": "HSE06, without phonons or spin–orbit coupling, but for the values that name the coupling", "program": "dft", "known_error": "In our tests on 80 compounds of Cu or Ag, HSE06 missed the measured gap by 0.35 eV on average, and was usually too narrow."}, "notes": ["The change that spin–orbit coupling makes to the gap is from HSE06 made self-consistent with it.", "Coordinates of k are in the reciprocal axes of the conventional cell."], "values": {"band_gap_eV": 1.07, "gap_type": "direct", "valence_top_at": "zone-boundary point k = (0, 1, 0)", "conduction_bottom_at": "zone-boundary point k = (0, 1, 0)", "least_direct_gap_eV": 1.07, "band_gap_with_spin_orbit_eV": 0.94, "gap_type_with_spin_orbit": "indirect, but nearly direct", "least_direct_gap_with_spin_orbit_eV": 0.97}, "structure": {"cell": {"a": 3.955, "b": 13.538, "c": 10.691}, "sites": [["Ca", "4c", 0, 0.2161, 0.25], ["Cu", "4c", 0, 0.5243, 0.25], ["Sc", "4a", 0, 0, 0], ["Te", "4c", 0, 0.9018, 0.25], ["Se", "8f", 0, 0.3707, 0.5678]], "relaxed_in": "r²SCAN", "starting_structure": "a calculated one from the Open Quantum Materials Database"}, "ground_state": {"method": "r²SCAN", "program": "dft", "energy_above_hull_meV_per_atom": 61, "band_gap_eV": 0.57, "band_gap_with_spin_orbit_eV": 0.48, "magnetic_order": "none"}, "notes_on_the_results": {"notes": ["The valence bands are as high at Γ, to within 0.01 eV."]}, "run_times": {"this_property": ["HSE06 single point with band energies (12 atoms, 81 k-points, bands at 5 k-points): 30 s on 16 vCPUs (AMD EPYC).", "HSE06 single point, 2 runs (12 atoms): 14 s (20 k-points) and 33 s (81 k-points) on 16 vCPUs (AMD EPYC).", "HSE06+SOC single point (12 atoms, 20 k-points): 89 s on 16 vCPUs (AMD EPYC).", "Together these used 44 vCPU-minutes."]}}